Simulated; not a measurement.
{"formula": "CsGdZnTe3", "space_group": "Cmcm", "property": "relaxed structure and ground state", "method": {"name": "r²SCANh", "program": "dft", "in_general": "The crystal is relaxed with density functional theory in a plane-wave PAW code, using r²SCANh, a hybrid of r²SCAN with a tenth of exact exchange, with spin. DFT starts from a learned potential's guess (PET-MAD or PET-OMat) where that lies near the starting structure, and from the starting structure too where the guess goes far. A few collinear magnetic orders are tried wherever a moment survives, and the relaxation keeps the starting symmetry unless such an order lowers it. All this is at 0 K, for perfectly ordered crystals, without zero-point energy, spin–orbit coupling, a Hubbard U or long-range dispersion forces. Here r²SCAN relaxes each crystal first and searches its magnetic orders. r²SCANh then relaxes it again on a coarser k-mesh, and its energy is corrected to the usual mesh by the change that r²SCAN shows between the two. That leaves an error of about 2 meV per atom in an insulator, and up to 20 in a metal. Where both functionals give a crystal no moments and a gap of over 0.15 eV, and r²SCAN shows that the coarser mesh displaces its structure, that is corrected in the same way."}, "caution": "Some of these results are doubtful; see the notes after them.", "structure": {"cell": {"a": 4.461, "b": 17.017, "c": 11.83}, "sites": [["Cs", "4c", 0, 0.2557, 0.25], ["Gd", "4a", 0, 0, 0], ["Zn", "4c", 0, 0.5385, 0.25], ["Te", "4c", 0, 0.9422, 0.25], ["Te", "8f", 0, 0.3792, 0.5614]], "relaxed_in": "r²SCANh", "starting_structure": "a measured one from the Crystallography Open Database", "before_relaxation": {"space_group": "Cmcm", "cell": {"a": 4.416, "b": 16.715, "c": 11.699}, "sites": [["Cs", "4c", 0, 0.2562, 0.25], ["Gd", "4a", 0, 0, 0], ["Zn", "4c", 0, 0.54, 0.25], ["Te", "4c", 0, 0.9411, 0.25], ["Te", "8f", 0, 0.3762, 0.5584]]}}, "values": {"volume_Å3_per_atom": 37.42, "density_g_per_cm3": 5.46, "formation_energy_eV_per_atom": -1.354, "band_gap_eV": 2.34, "magnetic_order": "antiferromagnetic", "net_spin_moment_μB_per_formula_unit": 0.0, "largest_atomic_spin_moment_μB": 7.05}, "measured": ["Measured at 153 K: a = 4.416 Å, b = 16.715 Å and c = 11.699 Å (Yao et al., Inorganic Chemistry, 2004; COD 4312032). The relaxed volume is 4.0% larger. In the measured cell, the relaxed fractional coordinates put every atom within 0.07 Å of its measured place."], "notes_on_the_results": {"notes": ["Relaxed CsGdZnTe₃: space group Cmcm, 12 atoms in the primitive cell, 37.42 Å³ per atom, 5.46 g/cm³", "Neighbours: Cs has 8 Te (2 at 3.88, 4 at 3.90 and 2 at 4.24 Å). Gd has 6 Te at 3.12 Å [GdTe₆ octahedron]. Zn has 4 Te (2 at 2.63 and 2 at 2.77 Å) [ZnTe₄ tetrahedron, angles 107 to 116°]. Te1 has 2 Zn at 2.77 Å (107° apart), 2 Gd at 3.12 Å and 2 Cs at 3.88 Å. Te2 has 1 Zn at 2.63 Å, 2 Gd at 3.12 Å and 3 Cs (2 at 3.90 and 1 at 4.24 Å). The shortest Gd–Zn distance is 3.76 Å.", "Formation energy: −1.354 eV per atom, from bcc Cs (space group Im-3m), ferromagnetic hcp Gd (space group P6_3/mmc), hcp Zn (space group P6_3/mmc) and trigonal Te (space group P3_121).", "Magnetism: antiferromagnetic, with no net moment. Spins are opposed in all of the Gd–Gd pairs at 4.46 Å and in all at 5.91 Å. The spins form alternating (112) layers, 3.5 Å apart. The pairs that Te bridges at over 140° are Gd–Te–Gd at 5.91 Å (143°), all opposed. The moments within atomic spheres, whose radii are about 0.4 of each atom's shortest bond and so grow with it, are Gd ±7.05 μB. r²SCAN searched the magnetic orders from nine collinear starts, and its best with opposed spins was then relaxed in r²SCANh, as were parallel spins. In r²SCANh it lies 2.7 meV per Gd below them. In r²SCAN itself, the best order with opposed spins lies 2.1 meV per Gd below parallel spins.", "r²SCAN had relaxed the crystal to 37.40 Å³ per atom.", "Band gap (r²SCANh): 2.34 eV on the run's own k-mesh. The search for edges between its points didn't find this state of the orbitals again, so the gap may be smaller."], "on_the_method": {"caveats": ["The search for edges between its points didn't find this state of the orbitals again, so the gap may be smaller."]}}, "run_times": {"this_calculation": ["r²SCAN single point, 13 runs (spin-polarised): from 12 s (12 atoms, 16 k-points) to 78 s (24 atoms, 12 k-points, light settings) on 4 vCPUs, summing to 8.4 min.", "r²SCAN single point, 4 runs (spin-polarised): from 7 s (24 atoms, 12 k-points, light settings) to 30 s (24 atoms, 48 k-points) on 16 vCPUs, summing to 59 s.", "r²SCAN relaxation, 4 runs (spin-polarised): from 14 s (12 atoms, 120 k-points, 2 steps) to 44 s (24 atoms, 72 k-points, 2 steps) on 16 vCPUs, summing to 1.8 min.", "r²SCANh single point (24 atoms, 8 k-points, spin-polarised): 39 s on 32 vCPUs (AMD EPYC).", "r²SCANh single point (12 atoms, 16 k-points, spin-polarised): 31 s on 16 vCPUs (AMD EPYC).", "PBEsol+U single point, 3 runs (spin-polarised): from 22 s (24 atoms, 4 k-points) to 27 s (12 atoms, 10 k-points) on 4 vCPUs, summing to 72 s.", "r²SCANh single point, 2 runs (24 atoms, 8 k-points, spin-polarised): 7.6 to 13 min each on 32 vCPUs (Intel Xeon).", "r²SCANh single point (12 atoms, 16 k-points, spin-polarised): 1.9 min on 16 vCPUs (AMD EPYC).", "r²SCANh relaxation (24 atoms, 8 k-points, spin-polarised, 4 steps): 3.2 min on 32 vCPUs (Intel Xeon).", "r²SCANh relaxation (12 atoms, 16 k-points, spin-polarised, 4 steps): 1.7 min on 16 vCPUs (Intel Xeon).", "r²SCAN single point with band energies, 2 runs (24 atoms, 48 k-points, spin-polarised): 51 s (bands at 34 k-points) and 55 s (bands at 55 k-points) on 16 vCPUs (AMD EPYC).", "r²SCANh single point with band energies (24 atoms, 8 k-points, bands at 2 k-points, spin-polarised): 65 s on 32 vCPUs (AMD EPYC).", "Together these used 17 vCPU-hours."]}}